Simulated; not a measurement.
{"formula": "CaYAlO4", "space_group": "I4mm", "property": "Bader charges", "method": {"name": "r²SCAN, with Bader's analysis of the density", "program": "our DFT code", "known_error": "In our tests on over 100 crystals, our DFT code's and VASP's mean charges of an element differed by 0.01 e in the median, and by about 0.3 e at most, in perchlorates, where our DFT code's match a calculation with all the electrons."}, "notes": ["Sites are numbered by element in the order of the structure's list, and are given only where an element's atoms differ by 0.05 e or more.", "A Bader charge is not an oxidation state: in a salt it's usually smaller, and in an alloy it also counts how the atoms share the space.", "Our own script averages the atoms' charges, and gives any maximum of the density on a bond between two like atoms of a non-metal or metalloid to those atoms.", "The remaining notes are on the crystal's structure and ground state.", "The gap in r²SCAN is typically 20 to 30% too narrow, by our tests."], "structure": {"cell": {"a": 3.639, "c": 11.803}, "sites": [["Ca", "2a", 0, 0, 0], ["Y", "2a", 0, 0, 0.2847], ["Al", "2a", 0, 0, 0.6378], ["O", "2a", 0, 0, 0.4735], ["O", "2a", 0, 0, 0.8108], ["O", "4b", 0, 0.5, 0.1487]], "relaxed_in": "r²SCAN", "starting_structure": "a calculated one from the Materials Project"}, "values": {"mean_charges_e": {"Ca": 1.57, "Y": 2.21, "Al": 2.59, "O": -1.59}, "charges_of_unlike_sites_e": {"O1": -1.57, "O2": -1.55, "O3": -1.63}, "mean_basin_volumes_Å3": {"Ca": 11.2, "Y": 12.4, "Al": 3.0, "O": 12.9}}, "ground_state": {"method": "r²SCAN", "program": "our DFT code", "energy_above_hull_meV_per_atom": 16, "magnetic_order": "none"}, "run_times": {"this_property": ["Our DFT code, r²SCAN single point with Bader charges (7 atoms, 512 k-points): 10 s on 4 vCPUs (AMD EPYC)."]}}